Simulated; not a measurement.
{"formula": "Ni6RhZn2", "space_group": "C2/m", "property": "relaxed structure and formation energy", "method": {"name": "r²SCAN", "program": "dft", "known_error": "On magnetic metals in our tests, it missed measured formation enthalpies by 0.08 eV per atom and volumes by 2% on average. Its competing phases and elements may have used any of our builds. Put on one zero, their energies agreed within 0.13 meV per atom in nine of ten, but about one magnetic run in fifty ended in another state."}, "notes": ["A learned potential took the relaxation's first steps, and DFT finished it. No distortion of lower symmetry was looked for, except any that an order of spins or orbitals brings, so the crystal may be unstable against one.", "The hull is built from a list of measured and predicted phases of these elements, in the same method. Most of those were relaxed by a learned potential and then loosely by DFT, which in a few left the potential's cell as it was.", "In our tests the cohesive energies of 22 transition metals missed by 0.4 eV per atom on average, and a compound carries its elements' errors in proportion.", "The states at the Fermi level are averaged over about 0.1 eV.", "A label such as Ni1 counts that element's sites, in the structure's order.", "The formation energy is relative to ferromagnetic fcc Ni, fcc Rh and hcp Zn.", "Our list of phases has no other structure of this formula, so none was compared.", "r²SCAN can give a metal moments that are too large, or that the real one lacks, and can choose the wrong order."], "values": {"formation_energy_eV_per_atom": -0.092, "energy_above_hull_meV_per_atom": 72, "cohesive_energy_eV_per_atom": 4.13, "band_gap_eV": 0.0, "states_at_fermi_level_per_eV_per_atom": 0.86, "unenhanced_sommerfeld_coefficient_mJ_per_K2_per_mol_of_atoms": 2.02, "density_g_per_cm3": 9.47, "volume_Å3_per_atom": 11.41, "magnetic_order": "ferromagnetic", "kind_of_order_is_decided_in_this_method": true, "net_moment_μB_per_formula_unit": 3.6, "dimensions_of_bonding": 3, "is_polar": false, "nearest_neighbours_Å": {"Ni–Ni": 2.44, "Ni–Zn": 2.49, "Ni–Rh": 2.53}, "neighbours": {"Ni1": "8 Ni at 2.44 to 2.54 Å, 3 Zn (1 at 2.50 and 2 at 2.54 Å) and 1 Rh at 2.59 Å [cuboctahedron]", "Ni2": "5 Ni (1 at 2.51, 2 at 2.53 and 2 at 2.57 Å), 4 Zn (2 at 2.51, 1 at 2.55 and 1 at 2.62 Å) and 3 Rh (1 at 2.53 and 2 at 2.54 Å) [cuboctahedron]", "Ni3": "9 Ni at 2.47 to 2.55 Å and 3 Zn (1 at 2.49 and 2 at 2.50 Å) [cuboctahedron]", "Rh": "8 Ni (2 at 2.53, 4 at 2.54 and 2 at 2.59 Å) and 4 Zn at 2.56 Å [cuboctahedron]", "Zn": "10 Ni at 2.49 to 2.62 Å and 2 Rh at 2.56 Å [cuboctahedron]"}, "shortest_distances_of_other_pairs_Å": {"Rh–Rh": 3.56, "Zn–Zn": 3.56}, "lowest_mixture_of_other_formulas": [{"formula": "Ni", "share_of_atoms": 0.556}, {"formula": "NiRhZn2", "space_group": "Fm-3m", "share_of_atoms": 0.444, "formation_energy_eV_per_atom": -0.37, "structure_is_from": "the Materials Project"}], "energy_above_that_mixture_meV_per_atom": 72}, "structure": {"cell": {"a": 7.993, "b": 3.561, "c": 7.616, "beta": 108.68}, "sites": [["Ni", "4i", 0.0018, 0, 0.3407], ["Ni", "4i", 0.3348, 0, 0.1166], ["Ni", "4i", 0.3372, 0, 0.4463], ["Rh", "2a", 0, 0, 0], ["Zn", "4i", 0.3281, 0, 0.7703]], "relaxed_in": "r²SCAN", "before_relaxation": {"source": "a calculated one from the Alexandria database", "space_group": "C2/m", "cell": {"a": 8.09, "b": 3.619, "c": 7.676, "beta": 108.67}, "sites": [["Ni", "4i", 0.0012, 0, 0.3402], ["Ni", "4i", 0.3349, 0, 0.1152], ["Ni", "4i", 0.3369, 0, 0.4462], ["Rh", "2a", 0, 0, 0], ["Zn", "4i", 0.3279, 0, 0.7698]]}}, "run_times": {"relaxation_and_ground_state": ["The learned potential PET-OMat, first guess at the structure, which DFT may not use (9 atoms): 8 s on 4 vCPUs (Intel Xeon).", "r²SCAN single point, 2 runs (9 atoms): 16 s (98 k-points, spin-polarised) and 18 s (480 k-points, light settings) on 4 vCPUs (AMD EPYC).", "r²SCAN single point, 43 runs (spin-polarised): from 10 s (9 atoms, 480 k-points, light settings) to 74 s (18 atoms, 240 k-points, light settings) on 16 vCPUs, summing to 21 min.", "r²SCAN relaxation, 5 runs (spin-polarised): from 21 s (9 atoms, 980 k-points, 4 steps) to 45 s (18 atoms, 192 k-points, 5 steps) on 16 vCPUs (AMD EPYC), summing to 2.7 min.", "r²SCAN single point with band energies, 2 runs (9 atoms, 1,152 k-points, bands at 318 k-points, spin-polarised): 37 to 46 s each on 16 vCPUs (AMD EPYC).", "Together these used 6.8 vCPU-hours."]}}